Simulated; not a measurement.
{"formula": "Tl5BiF8", "space_group": "R-3m", "property": "electric field gradients and quadrupole couplings", "method": {"name": "r²SCAN", "program": "dft", "known_error": "In our tests on 74 crystals, 83 quadrupole couplings of various elements lay typically 10% from the measured ones, and within 25% four times in five, though small ones can be far off."}, "notes": ["The gradients are for atoms at rest. Vzz is the tensor's principal value of largest size. A coupling is the size of eQVzz/h, for the isotope's tabulated quadrupole moment Q (Stone, IAEA, INDC(NDS)-0833, 2021, and for Bi arXiv:2503.19488). A site's number counts its element's sites in the structure's order. The gradients are calculated with harder PAW data than usual, which can change the gradients at elements other than Bi by about a tenth.", "Spin–orbit coupling is left out, which can move the gradients at and beside Tl and Bi. In our tests it moved some heavy elements' by next to nothing, and Bi's in Bi₂Se₃ by over half.", "The remaining notes are on the crystal's structure and ground state.", "Without spin–orbit coupling, the gap in r²SCAN of a compound of Pb, Bi or Po can be far wider than the real one, as it is in PbTe and Bi₂Te₃.", "With spin–orbit coupling a gap in r²SCAN is usually too narrow, so it needn't be nearer the real one than the gap without."], "structure": {"cell": {"a": 7.82, "c": 19.325}, "sites": [["Tl", "6c", 0, 0, 0.3703], ["Tl", "9d", 0.5, 0, 0.5], ["Bi", "3a", 0, 0, 0], ["F", "6c", 0, 0, 0.2452], ["F", "18h", 0.1364, 0.8636, 0.0688]], "relaxed_in": "r²SCAN", "starting_structure": "a calculated one from the Alexandria database"}, "values": {"sites": {"Tl1": {"Vzz_1e21_V_per_m2": -16.6, "asymmetry": 0.0}, "Tl2": {"Vzz_1e21_V_per_m2": 10.3, "asymmetry": 0.56}, "Bi": {"Vzz_1e21_V_per_m2": -4.28, "asymmetry": 0.0, "Vzz_axis": "along c", "isotope": "209Bi", "quadrupole_coupling_size_MHz": 43.6, "highest_NQR_line_MHz": 7.27}, "F1": {"Vzz_1e21_V_per_m2": 2.75, "asymmetry": 0.0}, "F2": {"Vzz_1e21_V_per_m2": 3.98, "asymmetry": 0.26}}}, "ground_state": {"method": "r²SCAN", "program": "dft", "energy_above_hull_meV_per_atom": 85, "magnetic_order": "none"}, "notes_on_the_results": {"notes": ["By Löwdin's projections, Bi's p orbital along the axis of Vzz holds 0.44 electrons, and the two across it 0.42 each on average. These counts move charge from anions to cations, so they compare only between sites with like neighbours, and to about 0.03 electron. In our tests an imbalance of under 0.2 electron followed the gradient poorly.", "The remaining notes are on the crystal's structure and ground state.", "The crystal's relaxation began in space group C2/m with 14 atoms in the primitive cell, and ended within 0.03 Å of the higher symmetry of space group R-3m."]}, "run_times": {"this_property": ["r²SCAN single point with electric field gradients (14 atoms, 5×5×5 k-mesh, 800 eV cutoff): 28 s on 16 vCPUs (Intel Xeon).", "r²SCAN single point (14 atoms, 5×5×5 k-mesh): 12 s on 16 vCPUs (Intel Xeon).", "Together these used 11 vCPU-minutes."]}}